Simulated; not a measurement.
{"formula": "NiNb2O6", "space_group": "Pbcn", "property": "the paramagnet's gap, local moment and mass enhancement, from its frontier d bands alone", "method": {"name": "DMFT on the frontier bands, starting from the crystal as relaxed in r²SCAN+U (U = 2.4 eV on Ni)", "program": "w2dynamics 1.1.5; Quantum ESPRESSO 7.5; our DFT code; TRIQS 4.0.2", "settings": {"bands": "r2scan", "kelvin": 600}, "run_in": "r²SCAN+DMFT on the frontier bands at 600 K", "by_quantity": ["band gap: r²SCAN+DMFT on the frontier bands at 600 K, paramagnetic"], "in_general": "Dynamical mean-field theory, by quantum Monte Carlo without magnetic order, on only the r²SCAN d bands at the Fermi level, which must stand apart. U and J come from the constrained RPA, raised by 15% (PBEsol's by 30%) where only some d orbitals count. Only density–density terms are kept. Correlations between atoms, spin–orbit coupling and other bands, which may narrow a gap, are left out. Quantum ESPRESSO gives the bands, our DFT code U and J, w2dynamics the impurity's solution, and TRIQS the lattice sums. Our own scripts choose the bands, run the loop, fit the self-energy, and derive gaps, masses and γ.", "caveats": ["Whether and by how much the calculated U and J are raised was chosen here to suit measured gaps and heat capacities, perhaps including this crystal's."]}, "caution": "Some of these results are doubtful; see the notes after them.", "structure": {"cell": {"a": 14.085, "b": 5.701, "c": 5.021}, "sites": [["Ni", "4c", 0, 0.1546, 0.25], ["Nb", "8d", 0.1589, 0.3173, 0.7456], ["O", "8d", 0.0787, 0.1155, 0.9109], ["O", "8d", 0.0945, 0.3929, 0.4214], ["O", "8d", 0.2442, 0.3763, 0.0751]], "relaxed_in": "r²SCAN+U (U = 2.4 eV on Ni)", "starting_structure": "a measured one from the Crystallography Open Database"}, "values": {"paramagnet's_state_by_DMFT_on_the_frontier_bands_(insulator_semimetal_bad_metal_damped_metal_or_Fermi_liquid)": "insulator", "paramagnet's_gap_by_DMFT_on_the_frontier_bands_in_eV": 3.5, "gap_clear_of_the_other_bands_in_DMFT_on_the_frontier_bands": false, "mass_enhancement_by_DMFT_on_the_frontier_bands": null, "electronic_heat_capacity_coefficient_γ_by_DMFT_on_the_frontier_bands_per_formula_unit_in_mJ/(mol_K²)": null, "paramagnet's_lasting_local_moment_along_one_axis_by_DMFT_on_the_frontier_bands_in_μB": 2.0, "instantaneous_local_moment_along_one_axis_by_DMFT_on_the_frontier_bands_in_μB": 2.0}, "notes_on_the_results": {"notes": ["DMFT of the paramagnet at 600 K, by w2dynamics and TRIQS on Ni's eg bands alone, which in Quantum ESPRESSO's r²SCAN (with PBEsol's pseudopotentials) without spin are 0.54 eV wide and hold 2 electrons in two orbitals on each Ni. The constrained RPA, by our DFT code, gives 2.8 and 0.47 eV, which are raised by 15% to U = 3.2 and J = 0.54 eV, since it screens too much. That raise was chosen to suit known oxides, and near a Mott transition it decides whether there is a gap. Our DFT code gives the width as 0.52 eV, but the results rest on Quantum ESPRESSO's.", "The paramagnet is an insulator, with a gap of 3.5 eV, where the bands have none. That counts these bands alone. In r²SCAN the nearest others lie 1.1 eV below the Fermi level and 2.1 eV above it, so some may fall within the gap and narrow it.", "The number of electrons on each Ni fluctuates by ±0.05. Electrons in each orbital, lowest level first: 1.00; 1.00. The bands have 1.09 and 0.91. Every orbital exchanges electrons with the neighbours too seldom to be sampled, and takes the free ion's self-energy (Hubbard-I).", "Its moment is 2.00 μB at any instant, as a root mean square along one axis, and 2.00 μB of that lasts rather than being screened. The states peak at roughly −1.8 and +1.9 eV from the middle of the gap."], "on_the_method": {"caveats": ["The paramagnet is an insulator, with a gap of 3.5 eV, where the bands have none. That counts these bands alone."]}}, "run_times": {"this_calculation": ["Quantum ESPRESSO, r²SCAN ground state and orbital-projected bands (36 atoms): 29 min on 16 vCPUs (AMD EPYC)."]}}